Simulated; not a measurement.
{"formula": "SrPt2GeSi", "space_group": "P4/nmm", "property": "electric field gradients and quadrupole couplings", "method": {"name": "r²SCAN", "program": "dft", "known_error": "These runs use's own PAW data, which differ from the ground state's."}, "notes": ["The gradients are for atoms at rest. Vzz is the tensor's principal value of largest size. A coupling is the size of eQVzz/h, for the isotope's tabulated quadrupole moment Q (Stone, IAEA, INDC(NDS)-0833, 2021). A site's number counts its element's sites in the structure's order.", "Spin–orbit coupling is left out, which can move the gradients at and beside Pt. In our tests it moved some heavy elements' by next to nothing, and Bi's in Bi₂Se₃ by over half."], "caution": "Some of these results are doubtful; see the notes after them.", "structure": {"origin_choice": 2, "cell": {"a": 4.32, "c": 10.191}, "sites": [["Sr", "2c", 0.25, 0.25, 0.2561], ["Pt", "2a", 0.75, 0.25, 0], ["Pt", "2c", 0.25, 0.25, 0.614], ["Ge", "2c", 0.25, 0.25, 0.8683], ["Si", "2b", 0.75, 0.25, 0.5]], "relaxed_in": "r²SCAN", "starting_structure": "a calculated one from the Open Quantum Materials Database"}, "values": {"sites": {"Sr": {"Vzz_1e21_V_per_m2": 0.79, "asymmetry": 0.0, "isotope": "87Sr", "quadrupole_coupling_size_MHz": 5.83, "highest_NQR_line_MHz": 0.971}, "Pt1": {"Vzz_1e21_V_per_m2": 5.6, "asymmetry": 0.0, "Vzz_axis": "along c"}, "Pt2": {"Vzz_1e21_V_per_m2": 4.62, "asymmetry": 0.0, "Vzz_axis": "along c (towards a neighbouring Ge)"}, "Ge": {"Vzz_1e21_V_per_m2": -0.61, "asymmetry": 0.0, "isotope": "73Ge", "quadrupole_coupling_size_MHz": 2.91, "highest_NQR_line_MHz": 0.485}, "Si": {"Vzz_1e21_V_per_m2": -3.02, "asymmetry": 0.0}}}, "ground_state": {"method": "r²SCAN", "program": "dft", "energy_above_hull_meV_per_atom": 20, "magnetic_order": "none"}, "notes_on_the_results": {"notes": ["At Pt1, a coarser mesh of k-points changes the gradient by 6%.", "By Löwdin's projections in the DFT code, Pt1's d orbitals hold 9.00 electrons, and dxy + dx²−y² − (dxz + dyz)/2 − dz² is −0.05, with z along the axis of Vzz; Pt2's d orbitals hold 8.96 electrons, and dxy + dx²−y² − (dxz + dyz)/2 − dz² is −0.10, with z along the axis of Vzz. These counts move charge from anions to cations, so they compare only between sites with like neighbours, and to about 0.03 electron. A positive imbalance makes Vzz more positive, but uneven p orbitals, which aren't counted, often outweigh it.", "The gradient at Pt1 and Pt2 is what is left of large parts that cancel.", "At Sr, Ge and Si, a coarser mesh of k-points may change the gradient by up to a quarter, or by 0.04 × 10²¹ V/m² where it is small.", "We haven't compared a gradient at Pt1 and Pt2 with measurement, so the known error doesn't cover it.", "The remaining notes are on the crystal's structure and ground state.", "Another structure of this formula, one from OQMD in space group P4/nmm too but with its atoms arranged differently, lies 9 meV per atom below the crystal."]}, "run_times": {"this_property": ["r²SCAN single point with electric field gradients (10 atoms, 2,048 k-points): 3.2 min on 4 vCPUs (Intel Xeon).", "r²SCAN single point with electric field gradients on a coarser k-mesh as a check (10 atoms, 968 k-points): 37 s on 4 vCPUs (Intel Xeon).", "r²SCAN single point (10 atoms, 486 k-points): 26 s on 4 vCPUs (AMD EPYC).", "Together these used 17 vCPU-minutes."]}}